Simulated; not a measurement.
{"formula": "AgMn6(P3O10)(P2O7)2", "space_group": "P2_1/m", "property": "refractive index and optical absorption", "method": {"name": "r²SCAN+U by independent particles, moved to HSE06's gap, without excitons, local fields, phonons or spin–orbit coupling", "program": "dft", "known_error": "We have no test on magnets, and in our tests on 54 other crystals with direct gaps over 1.2 eV, it missed the refractive index measured below the gap by 3% on average."}, "notes": ["In a magnet one shift for all transitions is crude, and those within an ion's own shell, which colour many such crystals, are missing.", "The onsets share the error of HSE06's gap. In our tests on eight chalcogenides of divalent manganese, HSE06 missed the measured gap by 0.3 eV on average, and was about 1 eV too narrow in the one oxide.", "The remaining notes are on the crystal's structure and ground state.", "In our tests on oxides of divalent Mn or Ni, the gap in r²SCAN with a U was mostly too narrow, by up to 1.8 eV.", "r²SCAN+U can choose the wrong magnetic order, or give one to a crystal that really has none."], "caution": "Some of these results are doubtful; see the notes after them.", "structure": {"cell": {"a": 5.361, "b": 26.701, "c": 6.587, "beta": 107.35}, "sites": [["Ag", "2e", 0.2415, 0.25, 0.4117], ["Mn", "4f", 0.1234, 0.6836, 0.2797], ["Mn", "4f", 0.1835, 0.5441, 0.6853], ["Mn", "4f", 0.2111, 0.0984, 0.0856], ["P", "2e", 0.4544, 0.25, 0.9137], ["P", "4f", 0.2463, 0.6679, 0.8075], ["P", "4f", 0.2894, 0.5244, 0.2048], ["P", "4f", 0.3168, 0.11, 0.6145], ["O", "2e", 0.1664, 0.25, 0.7954], ["O", "2e", 0.6366, 0.25, 0.7772], ["O", "4f", 0.0674, 0.6651, 0.9483], ["O", "4f", 0.1175, 0.6944, 0.5992], ["O", "4f", 0.1277, 0.5481, 0.9973], ["O", "4f", 0.1387, 0.5211, 0.3672], ["O", "4f", 0.142, 0.0957, 0.394], ["O", "4f", 0.1558, 0.1227, 0.7648], ["O", "4f", 0.3856, 0.6195, 0.7899], ["O", "4f", 0.4116, 0.0256, 0.1741], ["O", "4f", 0.4578, 0.0584, 0.7053], ["O", "4f", 0.488, 0.6498, 0.3895], ["O", "4f", 0.4952, 0.7035, 0.9328]], "relaxed_in": "r²SCAN+U (U = 1.7 eV on Mn)", "starting_structure": "a measured one from the Crystallography Open Database"}, "values": {"refractive_index_at_long_wavelengths": 1.69, "electronic_permittivity": 2.85, "refractive_index_at_589_nm": 1.7, "refractive_index_at_589_nm_by_polarisation": {"along b": 1.7, "at 34° from c": 1.71, "at 16° from a": 1.71}, "birefringence_at_long_wavelengths": 0.016, "birefringence_at_589_nm": 0.017, "abbe_number": 64, "onset_of_direct_absorption_at_1_per_μm_eV": 5.75, "onset_above_band_gap_eV": 2.06, "onset_of_direct_absorption_at_10_per_μm_eV": 7.35, "direct_absorption_at_589_nm_per_μm": 0, "efficiency_of_an_ideal_solar_cell_0.5_μm_thick_by_direct_absorption_percent": 0.0}, "ground_state": {"method": "r²SCAN+U", "program": "dft", "energy_above_hull_meV_per_atom": 0, "magnetic_order": "ferrimagnetic", "kind_of_order_is_decided_in_this_method": false}, "notes_on_the_results": {"notes": ["Every transition is moved up by 1.14 eV, which makes the least direct gap 4.04 eV, as in HSE06. The band gap in HSE06 is 3.69 eV, and without a phonon or the flip of a spin nothing is absorbed between the two.", "The transition across r²SCAN+U's least direct gap, at Γ, is forbidden or nearly so: its Kane energy 2|p|²/m is under 0.01 eV. The first transition at that point whose mean Kane energy is 1 eV or more lies 2.96 eV higher.", "Direct absorption that is under 1 per μm, but can still matter in a thick piece, begins at the least direct gap of 4.04 eV.", "Some polarisation reaches 1 per μm at 4.61 eV, but from 4.76 to 5.68 eV none does, and only at 5.98 eV do they all. The first polarisation lies at 29° from c and the last at 49° from a, 87° apart. In between, the strongest absorption falls back to 0.50 per μm, at 5.44 eV.", "A weaker band lies below the main absorption, and the onset at 1 per μm may be either's.", "The remaining notes are on the crystal's structure and ground state.", "The magnetic order is undecided, since the lowest states are too close to rank with confidence.", "The gap depends on the order: in r²SCAN+U and on the same k-points, another state, with opposed spins and no net moment, has a gap that is 0.14 eV wider."]}, "run_times": {"this_property": ["HSE06 single point with band energies (76 atoms, 9 k-points, bands at 1 k-point, spin-polarised): 1.9 min on 32 vCPUs (AMD EPYC).", "r²SCAN+U single point with independent-particle optics (76 atoms, 48 k-points, 24-point k-mesh for the optics, 556 bands, k·p interpolation between the k-points, spin-polarised): 9.7 min on 16 vCPUs (AMD EPYC).", "r²SCAN+U single point with independent-particle optics (76 atoms, 48 k-points, 1 k-point for the optics, 172 empty bands, spin-polarised): 18 min on 16 vCPUs (AMD EPYC).", "Together these used 8.5 vCPU-hours."]}}